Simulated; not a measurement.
{"formula": "SrNpTaO6", "space_group": "P-31c", "property": "magnetic ground state among collinear orders", "method": {"name": "r²SCAN", "program": "dft", "known_error": "On compounds of Ce, Yb and the actinides in our tests, it told rightly whether a magnet has a net moment or is an antiferromagnet in 29 of 41, and gave moments to 30 of 43 that have no magnetic order."}, "notes": ["The moments are spins alone, and a site's is that within a sphere whose radius is about 0.4 of its atom's shortest bond.", "The values with spin–orbit coupling rest on a further run, with no atom moved and the spins started along c. All the others leave it out. A small change in an actinide's spin doesn't show that the coupling matters little.", "A partly filled 5f shell has several states in r²SCAN, and a calculation can end in one that is up to 0.1 eV per atom above the lowest, with another gap and another ranking of the magnetic orders.", "The moments on neptunium are the spins alone, without the orbital moment, which opposes the spin and is usually as large or larger. The real moments on neptunium, and their order, may be quite different, or they may vanish.", "r²SCAN puts the filled 5f levels of neptunium too high and the empty ones too low, so the real gap may be much wider than r²SCAN's, as it was by 1.5 to 2 eV in our tests of three dioxides.", "With spin–orbit coupling a gap in r²SCAN is usually too narrow, so it needn't be nearer the real one than the gap without."], "caution": "Some of these results are doubtful; see the notes after them.", "values": {"magnetic_order": "ferromagnetic", "kind_of_order_is_decided_in_this_method": false, "net_moment_μB_per_formula_unit": 2.0, "magnetisation_T": 0.17, "site_moments_μB": {"Np": 1.81, "O": -0.03}, "with_spin_orbit": {"sizes_of_spin_moments_μB": {"Np": 1.68}, "net_spin_moment_μB_per_formula_unit": 1.89}, "without_it_on_the_same_k_points": {"sizes_of_spin_moments_μB": {"Np": 1.81}, "net_spin_moment_μB_per_formula_unit": 2.0}, "list_of_orders": [{"order": "parallel spins", "energy_meV_per_magnetic_atom": 0}, {"order": "spins opposed in none of the Np–Np pairs at 5.57 Å and half at 6.09 Å", "energy_meV_per_magnetic_atom": 0.1}, {"order": "spins opposed in none of the Np–Np pairs at 5.57 Å and all at 6.09 Å", "energy_meV_per_magnetic_atom": 0.2}, {"order": "spins opposed in 2/3 of the Np–Np pairs at 5.57 Å and half at 6.09 Å", "energy_meV_per_magnetic_atom": 5.9}]}, "structure": {"cell": {"a": 5.574, "c": 10.336}, "sites": [["Sr", "2b", 0, 0, 0], ["Np", "2c", "1/3", "2/3", 0.25], ["Ta", "2d", "2/3", "1/3", 0.25], ["O", "12i", 0.0191, 0.3837, 0.6446]], "relaxed_in": "r²SCAN", "starting_structure": "a calculated one from the Alexandria database"}, "ground_state": {"method": "r²SCAN", "program": "dft", "energy_above_hull_meV_per_atom": 104}, "notes_on_the_results": {"notes": ["By their coarse meshes of k-points, the list's energies can be several meV off.", "The magnetic order is undecided, since the lowest states are too close to rank with confidence. One of them has opposed spins and no net moment, and the values are for another.", "This is the lowest state found from seven collinear starts. The list's distances and energies, per Np, are from rougher runs with fewer k-points, on the structure relaxed from parallel spins. The list leaves out further states, from +5.9 up.", "A run with spin–orbit coupling can settle in several states, so it was started both afresh and from the saved density of a run without the coupling. The start from the density gives the values with the coupling, since it ended 107 meV per Np atom below the fresh start, which had a gap of 0.17 eV. These starts can't rule out a still lower state. Each run that read the density was on the DFT code, and its time includes a repeat of the run that saved it."]}}